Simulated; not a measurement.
{"formula": "C3H12Li2N6O7S", "space_group": "C2/c", "property": "infrared spectrum", "method": {"name": "r²SCAN+rVV10, from the harmonic vibrations at Γ and the Born charges, with the response to a field in r²SCAN", "program": "dft", "known_error": "In our tests of r²SCAN on 200 measured infrared and Raman lines of 41 crystals, half of the frequencies were within 1.6% and nine in ten within 7%, soft ones worst, but no intensity was compared with a measurement."}, "notes": ["By symmetry, the optical modes are 45Ag + 48Bg, seen in Raman spectra alone; and 44Au + 46Bu, seen in infrared spectra alone.", "Only a few kinds of bond are examined in naming a mode's motion, so it may also stretch others.", "The lines are at their harmonic, transverse frequencies. Stability away from Γ wasn't calculated. Intensities are areas, averaged over directions and for a mole of the formula as it's written. A relative one has the largest as 100, and is null where symmetry forbids the line. Brackets give the direction of the field that is absorbed. Only the main shares of the kinetic energy are given.", "Harmonic stretches of bonds to H lie several per cent above the real ones.", "The remaining notes are on the crystal's structure and ground state.", "The gap in r²SCAN+rVV10 is typically 20 to 30% too narrow, by our tests."], "caution": "Some of these results are doubtful; see the notes after them.", "values": {"infrared_active_lines": 90, "strongest_line_cm-1": 3590, "its_intensity_km_per_mol": 1420, "total_intensity_km_per_mol": 19606, "highest_polar_longitudinal_frequency_cm-1": 3608, "lines": [{"frequency_cm-1": 47, "symmetry": "Au (∥ b)", "relative_intensity": 0, "raman_active": false, "kinetic_energy": "O 51%, N 31%"}, {"frequency_cm-1": 54, "symmetry": "Bu (⊥ b)", "relative_intensity": 0, "raman_active": false, "kinetic_energy": "N 45%, O 34%"}, {"frequency_cm-1": 54, "symmetry": "Bg", "relative_intensity": null, "raman_active": true, "kinetic_energy": "N 41%, O 32%", "motion": "shifts CH₄ON₂ groups"}, {"frequency_cm-1": 72, "symmetry": "Au (∥ b)", "relative_intensity": 0, "raman_active": false, "kinetic_energy": "N 73%"}, {"frequency_cm-1": 74, "symmetry": "Bg", "relative_intensity": null, "raman_active": true, "kinetic_energy": "O 74%"}, {"frequency_cm-1": 75, "symmetry": "Bu (⊥ b)", "relative_intensity": 0, "raman_active": false, "kinetic_energy": "N 69%"}, {"frequency_cm-1": 75, "symmetry": "Ag", "relative_intensity": null, "raman_active": true, "kinetic_energy": "O 37%, N 33%", "motion": "shifts CH₄ON₂ groups"}, {"frequency_cm-1": 83, "symmetry": "Bu (⊥ b)", "relative_intensity": 0, "raman_active": false, "kinetic_energy": "O 40%, N 37%, C 17%", "motion": "shifts CH₄ON₂ groups"}, {"frequency_cm-1": 87, "symmetry": "Bg", "relative_intensity": null, "raman_active": true, "kinetic_energy": "N 41%, O 40%"}, {"frequency_cm-1": 89, "symmetry": "Ag", "relative_intensity": null, "raman_active": true, "kinetic_energy": "N 52%, O 25%"}, {"frequency_cm-1": 90, "symmetry": "Au (∥ b)", "relative_intensity": 1, "raman_active": false, "kinetic_energy": "O 46%, N 36%"}, {"frequency_cm-1": 94, "symmetry": "Bg", "relative_intensity": null, "raman_active": true, "kinetic_energy": "O 58%, N 19%"}, {"frequency_cm-1": 95, "symmetry": "Bu (⊥ b)", "relative_intensity": 1, "raman_active": false, "kinetic_energy": "N 52%, O 27%"}, {"frequency_cm-1": 108, "symmetry": "Ag", "relative_intensity": null, "raman_active": true, "kinetic_energy": "O 45%, N 34%", "motion": "shifts CH₄ON₂ groups"}, {"frequency_cm-1": 117, "symmetry": "Bg", "relative_intensity": null, "raman_active": true, "kinetic_energy": "N 40%, O 36%", "motion": "shifts CH₄ON₂ groups"}, {"frequency_cm-1": 118, "symmetry": "Bu (⊥ b)", "relative_intensity": 4, "raman_active": false, "kinetic_energy": "O 62%, N 29%"}, {"frequency_cm-1": 122, "symmetry": "Au (∥ b)", "relative_intensity": 0, "raman_active": false, "kinetic_energy": "N 54%, O 29%"}, {"frequency_cm-1": 128, "symmetry": "Ag", "relative_intensity": null, "raman_active": true, "kinetic_energy": "O 46%, N 34%", "motion": "shifts CH₄ON₂ groups"}, {"frequency_cm-1": 130, "symmetry": "Bg", "relative_intensity": null, "raman_active": true, "kinetic_energy": "N 43%, O 31%"}, {"frequency_cm-1": 132, "symmetry": "Bg", "relative_intensity": null, "raman_active": true, "kinetic_energy": "N 65%, O 21%", "motion": "turns CH₄ON₂ groups"}, {"frequency_cm-1": 132, "symmetry": "Bu (⊥ b)", "relative_intensity": 0, "raman_active": false, "kinetic_energy": "N 62%, O 18%"}, {"frequency_cm-1": 134, "symmetry": "Bg", "relative_intensity": null, "raman_active": true, "kinetic_energy": "N 45%, O 34%"}, {"frequency_cm-1": 134, "symmetry": "Ag", "relative_intensity": null, "raman_active": true, "kinetic_energy": "N 58%, O 23%", "motion": "turns CH₄ON₂ groups"}, {"frequency_cm-1": 138, "symmetry": "Au (∥ b)", "relative_intensity": 0, "raman_active": false, "kinetic_energy": "O 47%, N 41%", "motion": "turns CH₄ON₂ groups"}, {"frequency_cm-1": 139, "symmetry": "Au (∥ b)", "relative_intensity": 0, "raman_active": false, "kinetic_energy": "N 67%, O 17%", "motion": "turns CH₄ON₂ groups"}, {"frequency_cm-1": 139, "symmetry": "Bg", "relative_intensity": null, "raman_active": true, "kinetic_energy": "N 54%, O 26%", "motion": "shifts CH₄ON₂ groups"}, {"frequency_cm-1": 146, "symmetry": "Ag", "relative_intensity": null, "raman_active": true, "kinetic_energy": "N 59%, O 24%", "motion": "turns CH₄ON₂ groups"}, {"frequency_cm-1": 148, "symmetry": "Au (∥ b)", "relative_intensity": 0, "raman_active": false, "kinetic_energy": "N 44%, O 31%", "motion": "shifts CH₄ON₂ groups"}, {"frequency_cm-1": 152, "symmetry": "Bu (⊥ b)", "relative_intensity": 5, "raman_active": false, "kinetic_energy": "O 71%"}, {"frequency_cm-1": 159, "symmetry": "Ag", "relative_intensity": null, "raman_active": true, "kinetic_energy": "O 56%, N 32%", "motion": "turns CH₄ON₂ groups"}, {"frequency_cm-1": 164, "symmetry": "Au (∥ b)", "relative_intensity": 0, "raman_active": false, "kinetic_energy": "O 44%, N 44%", "motion": "turns CH₄ON₂ groups"}, {"frequency_cm-1": 165, "symmetry": "Bg", "relative_intensity": null, "raman_active": true, "kinetic_energy": "O 65%, N 16%"}, {"frequency_cm-1": 166, "symmetry": "Bu (⊥ b)", "relative_intensity": 4, "raman_active": false, "kinetic_energy": "O 69%"}, {"frequency_cm-1": 169, "symmetry": "Bu (⊥ b)", "relative_intensity": 1, "raman_active": false, "kinetic_energy": "O 57%, N 31%"}, {"frequency_cm-1": 173, "symmetry": "Ag", "relative_intensity": null, "raman_active": true, "kinetic_energy": "N 76%", "motion": "turns CH₄ON₂ groups"}, {"frequency_cm-1": 184, "symmetry": "Bu (⊥ b)", "relative_intensity": 0, "raman_active": false, "kinetic_energy": "N 44%, O 36%"}, {"frequency_cm-1": 184, "symmetry": "Ag", "relative_intensity": null, "raman_active": true, "kinetic_energy": "O 42%, N 38%"}, {"frequency_cm-1": 185, "symmetry": "Bg", "relative_intensity": null, "raman_active": true, "kinetic_energy": "O 49%, N 29%"}, {"frequency_cm-1": 185, "symmetry": "Bg", "relative_intensity": null, "raman_active": true, "kinetic_energy": "O 66%, N 21%"}, {"frequency_cm-1": 203, "symmetry": "Bu (⊥ b)", "relative_intensity": 5, "raman_active": false, "kinetic_energy": "O 64%, N 22%"}, {"frequency_cm-1": 203, "symmetry": "Bg", "relative_intensity": null, "raman_active": true, "kinetic_energy": "O 47%, N 36%", "motion": "turns CH₄ON₂ groups"}, {"frequency_cm-1": 205, "symmetry": "Au (∥ b)", "relative_intensity": 6, "raman_active": false, "kinetic_energy": "O 42%, N 29%", "motion": "shifts CH₄ON₂ groups"}, {"frequency_cm-1": 219, "symmetry": "Ag", "relative_intensity": null, "raman_active": true, "kinetic_energy": "O 52%, N 26%"}, {"frequency_cm-1": 229, "symmetry": "Bg", "relative_intensity": null, "raman_active": true, "kinetic_energy": "O 44%, N 33%"}, {"frequency_cm-1": 238, "symmetry": "Bu (⊥ b)", "relative_intensity": 1, "raman_active": false, "kinetic_energy": "O 60%, N 22%"}, {"frequency_cm-1": 376, "symmetry": "Bu (⊥ b)", "relative_intensity": 3, "raman_active": false, "kinetic_energy": "Li 59%, H 26%"}, {"frequency_cm-1": 376, "symmetry": "Ag", "relative_intensity": null, "raman_active": true, "kinetic_energy": "Li 57%, O 32%"}, {"frequency_cm-1": 378, "symmetry": "Bg", "relative_intensity": null, "raman_active": true, "kinetic_energy": "Li 78%"}, {"frequency_cm-1": 394, "symmetry": "Au (∥ b)", "relative_intensity": 30, "raman_active": false, "kinetic_energy": "Li 55%, H 28%"}, {"frequency_cm-1": 394, "symmetry": "Bu (⊥ b)", "relative_intensity": 18, "raman_active": false, "kinetic_energy": "H 60%, Li 24%", "motion": "bends CH₄ON₂ groups"}, {"frequency_cm-1": 406, "symmetry": "Ag", "relative_intensity": null, "raman_active": true, "kinetic_energy": "Li 67%, O 23%"}, {"frequency_cm-1": 424, "symmetry": "Au (∥ b)", "relative_intensity": 12, "raman_active": false, "kinetic_energy": "H 56%, Li 20%, O 17%", "motion": "bends CH₄ON₂ groups"}, {"frequency_cm-1": 429, "symmetry": "Bu (⊥ b)", "relative_intensity": 13, "raman_active": false, "kinetic_energy": "Li 78%"}, {"frequency_cm-1": 434, "symmetry": "Au (∥ b)", "relative_intensity": 11, "raman_active": false, "kinetic_energy": "Li 48%, O 47%"}, {"frequency_cm-1": 439, "symmetry": "Ag", "relative_intensity": null, "raman_active": true, "kinetic_energy": "O 83%", "motion": "bends SO₄ groups"}, {"frequency_cm-1": 441, "symmetry": "Bg", "relative_intensity": null, "raman_active": true, "kinetic_energy": "Li 81%"}, {"frequency_cm-1": 449, "symmetry": "Au (∥ b)", "relative_intensity": 3, "raman_active": false, "kinetic_energy": "Li 44%, O 43%"}, {"frequency_cm-1": 454, "symmetry": "Ag", "relative_intensity": null, "raman_active": true, "kinetic_energy": "H 83%", "motion": "bends CH₄ON₂ groups"}, {"frequency_cm-1": 458, "symmetry": "Au (∥ b)", "relative_intensity": 12, "raman_active": false, "kinetic_energy": "Li 55%, O 34%"}, {"frequency_cm-1": 464, "symmetry": "Bg", "relative_intensity": null, "raman_active": true, "kinetic_energy": "Li 52%, H 29%"}, {"frequency_cm-1": 472, "symmetry": "Bu (⊥ b)", "relative_intensity": 21, "raman_active": false, "kinetic_energy": "Li 73%"}, {"frequency_cm-1": 492, "symmetry": "Ag", "relative_intensity": null, "raman_active": true, "kinetic_energy": "Li 74%"}, {"frequency_cm-1": 500, "symmetry": "Bg", "relative_intensity": null, "raman_active": true, "kinetic_energy": "H 56%, Li 24%", "motion": "bends CH₄ON₂ groups"}, {"frequency_cm-1": 510, "symmetry": "Au (∥ b)", "relative_intensity": 10, "raman_active": false, "kinetic_energy": "O 64%, Li 24%", "motion": "bends SO₄ groups"}, {"frequency_cm-1": 514, "symmetry": "Ag", "relative_intensity": null, "raman_active": true, "kinetic_energy": "O 52%, Li 27%"}, {"frequency_cm-1": 523, "symmetry": "Au (∥ b)", "relative_intensity": 8, "raman_active": false, "kinetic_energy": "H 39%, N 30%, O 15%", "motion": "bends CH₄ON₂ groups"}, {"frequency_cm-1": 527, "symmetry": "Ag", "relative_intensity": null, "raman_active": true, "kinetic_energy": "H 34%, N 29%, O 22%", "motion": "bends CH₄ON₂ groups"}, {"frequency_cm-1": 535, "symmetry": "Bg", "relative_intensity": null, "raman_active": true, "kinetic_energy": "H 35%, N 30%, O 18%", "motion": "bends CH₄ON₂ groups"}, {"frequency_cm-1": 549, "symmetry": "Ag", "relative_intensity": null, "raman_active": true, "kinetic_energy": "N 29%, H 28%, Li 17%", "motion": "bends CH₄ON₂ groups"}, {"frequency_cm-1": 550, "symmetry": "Bu (⊥ b)", "relative_intensity": 10, "raman_active": false, "kinetic_energy": "H 32%, N 30%, O 16%", "motion": "bends CH₄ON₂ groups"}, {"frequency_cm-1": 554, "symmetry": "Au (∥ b)", "relative_intensity": 0, "raman_active": false, "kinetic_energy": "H 31%, N 31%, O 16%", "motion": "bends CH₄ON₂ groups"}, {"frequency_cm-1": 565, "symmetry": "Bu (⊥ b)", "relative_intensity": 42, "raman_active": false, "kinetic_energy": "H 69%, O 15%", "motion": "bends CH₄ON₂ groups"}, {"frequency_cm-1": 583, "symmetry": "Bg", "relative_intensity": null, "raman_active": true, "kinetic_energy": "H 79%", "motion": "bends CH₄ON₂ groups"}, {"frequency_cm-1": 587, "symmetry": "Ag", "relative_intensity": null, "raman_active": true, "kinetic_energy": "H 82%", "motion": "bends CH₄ON₂ groups"}, {"frequency_cm-1": 590, "symmetry": "Bg", "relative_intensity": null, "raman_active": true, "kinetic_energy": "O 34%, N 30%, H 28%", "motion": "bends CH₄ON₂ groups"}, {"frequency_cm-1": 593, "symmetry": "Au (∥ b)", "relative_intensity": 4, "raman_active": false, "kinetic_energy": "H 57%, O 21%, N 16%", "motion": "bends CH₄ON₂ groups"}, {"frequency_cm-1": 595, "symmetry": "Bu (⊥ b)", "relative_intensity": 9, "raman_active": false, "kinetic_energy": "O 36%, N 32%, H 23%", "motion": "bends CH₄ON₂ groups"}, {"frequency_cm-1": 595, "symmetry": "Ag", "relative_intensity": null, "raman_active": true, "kinetic_energy": "O 37%, N 31%, H 20%", "motion": "bends CH₄ON₂ groups"}, {"frequency_cm-1": 600, "symmetry": "Bu (⊥ b)", "relative_intensity": 13, "raman_active": false, "kinetic_energy": "O 47%, H 27%", "motion": "bends CH₄ON₂ groups"}, {"frequency_cm-1": 601, "symmetry": "Au (∥ b)", "relative_intensity": 5, "raman_active": false, "kinetic_energy": "H 55%, N 20%, O 18%", "motion": "bends CH₄ON₂ groups"}, {"frequency_cm-1": 606, "symmetry": "Bg", "relative_intensity": null, "raman_active": true, "kinetic_energy": "H 57%, O 24%", "motion": "bends CH₄ON₂ groups"}, {"frequency_cm-1": 609, "symmetry": "Bg", "relative_intensity": null, "raman_active": true, "kinetic_energy": "O 43%, H 29%, N 20%", "motion": "bends CH₄ON₂ groups"}, {"frequency_cm-1": 615, "symmetry": "Bu (⊥ b)", "relative_intensity": 4, "raman_active": false, "kinetic_energy": "O 44%, H 28%", "motion": "bends CH₄ON₂ groups"}, {"frequency_cm-1": 624, "symmetry": "Ag", "relative_intensity": null, "raman_active": true, "kinetic_energy": "H 48%, O 33%"}, {"frequency_cm-1": 631, "symmetry": "Au (∥ b)", "relative_intensity": 0, "raman_active": false, "kinetic_energy": "O 46%, H 29%", "motion": "bends SO₄ groups"}, {"frequency_cm-1": 637, "symmetry": "Bg", "relative_intensity": null, "raman_active": true, "kinetic_energy": "O 55%, H 22%", "motion": "bends SO₄ groups"}, {"frequency_cm-1": 638, "symmetry": "Bg", "relative_intensity": null, "raman_active": true, "kinetic_energy": "O 51%, H 19%", "motion": "bends SO₄ groups"}, {"frequency_cm-1": 640, "symmetry": "Bu (⊥ b)", "relative_intensity": 0, "raman_active": false, "kinetic_energy": "O 60%, H 16%", "motion": "bends SO₄ groups"}, {"frequency_cm-1": 649, "symmetry": "Ag", "relative_intensity": null, "raman_active": true, "kinetic_energy": "H 67%, O 16%", "motion": "bends CH₄ON₂ groups"}, {"frequency_cm-1": 649, "symmetry": "Au (∥ b)", "relative_intensity": 29, "raman_active": false, "kinetic_energy": "H 68%", "motion": "bends CH₄ON₂ groups"}, {"frequency_cm-1": 652, "symmetry": "Bu (⊥ b)", "relative_intensity": 28, "raman_active": false, "kinetic_energy": "H 61%, O 22%", "motion": "bends CH₄ON₂ groups"}, {"frequency_cm-1": 664, "symmetry": "Au (∥ b)", "relative_intensity": 13, "raman_active": false, "kinetic_energy": "H 82%", "motion": "bends CH₄ON₂ groups"}, {"frequency_cm-1": 676, "symmetry": "Ag", "relative_intensity": null, "raman_active": true, "kinetic_energy": "H 69%, O 15%", "motion": "bends CH₄ON₂ groups"}, {"frequency_cm-1": 692, "symmetry": "Bg", "relative_intensity": null, "raman_active": true, "kinetic_energy": "H 80%", "motion": "bends CH₄ON₂ groups"}, {"frequency_cm-1": 700, "symmetry": "Bu (⊥ b)", "relative_intensity": 20, "raman_active": false, "kinetic_energy": "H 84%", "motion": "bends CH₄ON₂ groups"}, {"frequency_cm-1": 709, "symmetry": "Au (∥ b)", "relative_intensity": 0, "raman_active": false, "kinetic_energy": "H 78%", "motion": "bends CH₄ON₂ groups"}, {"frequency_cm-1": 721, "symmetry": "Ag", "relative_intensity": null, "raman_active": true, "kinetic_energy": "H 71%, C 16%", "motion": "bends CH₄ON₂ groups"}, {"frequency_cm-1": 743, "symmetry": "Ag", "relative_intensity": null, "raman_active": true, "kinetic_energy": "H 86%", "motion": "bends CH₄ON₂ groups"}, {"frequency_cm-1": 744, "symmetry": "Bg", "relative_intensity": null, "raman_active": true, "kinetic_energy": "H 60%, C 21%", "motion": "bends CH₄ON₂ groups"}, {"frequency_cm-1": 747, "symmetry": "Bu (⊥ b)", "relative_intensity": 9, "raman_active": false, "kinetic_energy": "H 61%, C 30%", "motion": "bends CH₄ON₂ groups"}, {"frequency_cm-1": 753, "symmetry": "Bg", "relative_intensity": null, "raman_active": true, "kinetic_energy": "H 51%, C 38%", "motion": "bends CH₄ON₂ groups"}, {"frequency_cm-1": 755, "symmetry": "Bu (⊥ b)", "relative_intensity": 3, "raman_active": false, "kinetic_energy": "H 53%, C 33%", "motion": "bends CH₄ON₂ groups"}, {"frequency_cm-1": 758, "symmetry": "Au (∥ b)", "relative_intensity": 0, "raman_active": false, "kinetic_energy": "C 44%, H 42%", "motion": "bends CH₄ON₂ groups"}, {"frequency_cm-1": 780, "symmetry": "Ag", "relative_intensity": null, "raman_active": true, "kinetic_energy": "C 62%, H 21%", "motion": "bends CH₄ON₂ groups"}, {"frequency_cm-1": 784, "symmetry": "Bg", "relative_intensity": null, "raman_active": true, "kinetic_energy": "C 53%, H 31%", "motion": "bends CH₄ON₂ groups"}, {"frequency_cm-1": 785, "symmetry": "Bu (⊥ b)", "relative_intensity": 0, "raman_active": false, "kinetic_energy": "C 62%, H 22%", "motion": "bends CH₄ON₂ groups"}, {"frequency_cm-1": 801, "symmetry": "Bg", "relative_intensity": null, "raman_active": true, "kinetic_energy": "H 47%, C 40%", "motion": "bends CH₄ON₂ groups"}, {"frequency_cm-1": 806, "symmetry": "Au (∥ b)", "relative_intensity": 0, "raman_active": false, "kinetic_energy": "H 60%, C 28%", "motion": "bends CH₄ON₂ groups"}, {"frequency_cm-1": 808, "symmetry": "Bu (⊥ b)", "relative_intensity": 2, "raman_active": false, "kinetic_energy": "H 57%, C 28%", "motion": "bends CH₄ON₂ groups"}, {"frequency_cm-1": 1003, "symmetry": "Ag", "relative_intensity": null, "raman_active": true, "kinetic_energy": "O 99%", "motion": "stretches S–O symmetrically"}, {"frequency_cm-1": 1005, "symmetry": "Au (∥ b)", "relative_intensity": 0, "raman_active": false, "kinetic_energy": "O 98%", "motion": "stretches S–O symmetrically"}, {"frequency_cm-1": 1020, "symmetry": "Au (∥ b)", "relative_intensity": 0, "raman_active": false, "kinetic_energy": "N 61%, O 19%, H 17%", "motion": "stretches C–N symmetrically"}, {"frequency_cm-1": 1022, "symmetry": "Ag", "relative_intensity": null, "raman_active": true, "kinetic_energy": "N 61%, O 19%, H 17%", "motion": "stretches C–N symmetrically"}, {"frequency_cm-1": 1035, "symmetry": "Au (∥ b)", "relative_intensity": 0, "raman_active": false, "kinetic_energy": "N 61%, O 18%, H 18%", "motion": "stretches C–N symmetrically"}, {"frequency_cm-1": 1035, "symmetry": "Bu (⊥ b)", "relative_intensity": 0, "raman_active": false, "kinetic_energy": "N 60%, O 19%, H 18%", "motion": "stretches C–N symmetrically"}, {"frequency_cm-1": 1036, "symmetry": "Bg", "relative_intensity": null, "raman_active": true, "kinetic_energy": "N 60%, H 20%, O 18%", "motion": "stretches C–N symmetrically"}, {"frequency_cm-1": 1039, "symmetry": "Ag", "relative_intensity": null, "raman_active": true, "kinetic_energy": "N 60%, O 20%, H 18%", "motion": "stretches C–N symmetrically"}, {"frequency_cm-1": 1079, "symmetry": "Au (∥ b)", "relative_intensity": 8, "raman_active": false, "kinetic_energy": "H 70%, N 23%", "motion": "bends CH₄ON₂ groups"}, {"frequency_cm-1": 1081, "symmetry": "Bu (⊥ b)", "relative_intensity": 12, "raman_active": false, "kinetic_energy": "H 64%, N 20%", "motion": "bends CH₄ON₂ groups"}, {"frequency_cm-1": 1085, "symmetry": "Bg", "relative_intensity": null, "raman_active": true, "kinetic_energy": "H 66%, N 22%", "motion": "bends CH₄ON₂ groups"}, {"frequency_cm-1": 1086, "symmetry": "Ag", "relative_intensity": null, "raman_active": true, "kinetic_energy": "H 66%, N 22%", "motion": "bends CH₄ON₂ groups"}, {"frequency_cm-1": 1115, "symmetry": "Bg", "relative_intensity": null, "raman_active": true, "kinetic_energy": "O 47%, S 36%", "motion": "stretches S–O antisymmetrically"}, {"frequency_cm-1": 1123, "symmetry": "Bu (⊥ b)", "relative_intensity": 33, "raman_active": false, "kinetic_energy": "O 46%, S 33%", "motion": "stretches S–O antisymmetrically"}, {"frequency_cm-1": 1130, "symmetry": "Ag", "relative_intensity": null, "raman_active": true, "kinetic_energy": "O 50%, S 38%", "motion": "stretches S–O antisymmetrically"}, {"frequency_cm-1": 1131, "symmetry": "Bg", "relative_intensity": null, "raman_active": true, "kinetic_energy": "H 35%, O 29%, S 22%"}, {"frequency_cm-1": 1137, "symmetry": "Bu (⊥ b)", "relative_intensity": 71, "raman_active": false, "kinetic_energy": "O 39%, S 32%, H 21%", "motion": "stretches S–O antisymmetrically"}, {"frequency_cm-1": 1139, "symmetry": "Au (∥ b)", "relative_intensity": 56, "raman_active": false, "kinetic_energy": "O 48%, S 35%", "motion": "stretches S–O antisymmetrically"}, {"frequency_cm-1": 1149, "symmetry": "Bg", "relative_intensity": null, "raman_active": true, "kinetic_energy": "H 39%, O 29%, S 22%"}, {"frequency_cm-1": 1149, "symmetry": "Bu (⊥ b)", "relative_intensity": 15, "raman_active": false, "kinetic_energy": "H 52%, O 18%", "motion": "bends CH₄ON₂ groups"}, {"frequency_cm-1": 1188, "symmetry": "Bu (⊥ b)", "relative_intensity": 5, "raman_active": false, "kinetic_energy": "H 58%, O 23%, N 17%", "motion": "bends CH₄ON₂ groups"}, {"frequency_cm-1": 1191, "symmetry": "Au (∥ b)", "relative_intensity": 4, "raman_active": false, "kinetic_energy": "H 49%, O 28%", "motion": "bends CH₄ON₂ groups"}, {"frequency_cm-1": 1195, "symmetry": "Bg", "relative_intensity": null, "raman_active": true, "kinetic_energy": "H 56%, O 25%, N 16%", "motion": "bends CH₄ON₂ groups"}, {"frequency_cm-1": 1195, "symmetry": "Ag", "relative_intensity": null, "raman_active": true, "kinetic_energy": "H 60%, O 22%, N 17%", "motion": "bends CH₄ON₂ groups"}, {"frequency_cm-1": 1216, "symmetry": "Ag", "relative_intensity": null, "raman_active": true, "kinetic_energy": "H 61%, O 22%, N 16%", "motion": "bends CH₄ON₂ groups"}, {"frequency_cm-1": 1217, "symmetry": "Au (∥ b)", "relative_intensity": 2, "raman_active": false, "kinetic_energy": "H 61%, O 22%, N 16%", "motion": "bends CH₄ON₂ groups"}, {"frequency_cm-1": 1474, "symmetry": "Bu (⊥ b)", "relative_intensity": 42, "raman_active": false, "kinetic_energy": "C 54%, H 38%"}, {"frequency_cm-1": 1479, "symmetry": "Bg", "relative_intensity": null, "raman_active": true, "kinetic_energy": "C 52%, H 40%"}, {"frequency_cm-1": 1494, "symmetry": "Au (∥ b)", "relative_intensity": 11, "raman_active": false, "kinetic_energy": "C 53%, H 39%"}, {"frequency_cm-1": 1497, "symmetry": "Bu (⊥ b)", "relative_intensity": 22, "raman_active": false, "kinetic_energy": "C 53%, H 38%"}, {"frequency_cm-1": 1508, "symmetry": "Ag", "relative_intensity": null, "raman_active": true, "kinetic_energy": "C 59%, H 29%", "motion": "stretches C–N antisymmetrically"}, {"frequency_cm-1": 1525, "symmetry": "Bg", "relative_intensity": null, "raman_active": true, "kinetic_energy": "C 53%, H 38%"}, {"frequency_cm-1": 1577, "symmetry": "Ag", "relative_intensity": null, "raman_active": true, "kinetic_energy": "H 54%, C 32%", "motion": "bends CH₄ON₂ groups"}, {"frequency_cm-1": 1584, "symmetry": "Au (∥ b)", "relative_intensity": 4, "raman_active": false, "kinetic_energy": "H 72%, C 16%", "motion": "bends CH₄ON₂ groups"}, {"frequency_cm-1": 1613, "symmetry": "Ag", "relative_intensity": null, "raman_active": true, "kinetic_energy": "H 52%, C 33%", "motion": "bends CH₄ON₂ groups"}, {"frequency_cm-1": 1613, "symmetry": "Bu (⊥ b)", "relative_intensity": 1, "raman_active": false, "kinetic_energy": "H 58%, C 23%", "motion": "bends CH₄ON₂ groups"}, {"frequency_cm-1": 1614, "symmetry": "Bg", "relative_intensity": null, "raman_active": true, "kinetic_energy": "H 67%, N 20%", "motion": "bends CH₄ON₂ groups"}, {"frequency_cm-1": 1617, "symmetry": "Bg", "relative_intensity": null, "raman_active": true, "kinetic_energy": "C 48%, H 33%"}, {"frequency_cm-1": 1624, "symmetry": "Bu (⊥ b)", "relative_intensity": 40, "raman_active": false, "kinetic_energy": "H 69%, C 16%", "motion": "bends CH₄ON₂ groups"}, {"frequency_cm-1": 1630, "symmetry": "Au (∥ b)", "relative_intensity": 2, "raman_active": false, "kinetic_energy": "H 64%, C 23%", "motion": "bends CH₄ON₂ groups"}, {"frequency_cm-1": 1640, "symmetry": "Ag", "relative_intensity": null, "raman_active": true, "kinetic_energy": "H 61%, N 18%, C 18%", "motion": "bends CH₄ON₂ groups"}, {"frequency_cm-1": 1646, "symmetry": "Au (∥ b)", "relative_intensity": 25, "raman_active": false, "kinetic_energy": "H 59%, N 20%, C 19%", "motion": "bends CH₄ON₂ groups"}, {"frequency_cm-1": 1646, "symmetry": "Bu (⊥ b)", "relative_intensity": 65, "raman_active": false, "kinetic_energy": "H 55%, C 22%, N 21%", "motion": "bends CH₄ON₂ groups"}, {"frequency_cm-1": 1651, "symmetry": "Bg", "relative_intensity": null, "raman_active": true, "kinetic_energy": "H 54%, C 23%, N 21%", "motion": "bends CH₄ON₂ groups"}, {"frequency_cm-1": 1665, "symmetry": "Au (∥ b)", "relative_intensity": 11, "raman_active": false, "kinetic_energy": "C 48%, H 29%", "motion": "stretches C–O"}, {"frequency_cm-1": 1680, "symmetry": "Ag", "relative_intensity": null, "raman_active": true, "kinetic_energy": "H 66%, C 16%", "motion": "bends CH₄ON₂ groups"}, {"frequency_cm-1": 1687, "symmetry": "Bu (⊥ b)", "relative_intensity": 74, "raman_active": false, "kinetic_energy": "H 39%, C 38%"}, {"frequency_cm-1": 1688, "symmetry": "Bg", "relative_intensity": null, "raman_active": true, "kinetic_energy": "H 68%, C 16%", "motion": "bends CH₄ON₂ groups"}, {"frequency_cm-1": 1688, "symmetry": "Ag", "relative_intensity": null, "raman_active": true, "kinetic_energy": "C 45%, H 33%"}, {"frequency_cm-1": 1719, "symmetry": "Au (∥ b)", "relative_intensity": 29, "raman_active": false, "kinetic_energy": "C 42%, H 34%"}, {"frequency_cm-1": 3382, "symmetry": "Bu (⊥ b)", "relative_intensity": 17, "raman_active": false, "kinetic_energy": "H 96%", "motion": "stretches N–H symmetrically"}, {"frequency_cm-1": 3385, "symmetry": "Bg", "relative_intensity": null, "raman_active": true, "kinetic_energy": "H 96%", "motion": "stretches N–H symmetrically"}, {"frequency_cm-1": 3403, "symmetry": "Au (∥ b)", "relative_intensity": 27, "raman_active": false, "kinetic_energy": "H 95%", "motion": "stretches N–H symmetrically"}, {"frequency_cm-1": 3407, "symmetry": "Ag", "relative_intensity": null, "raman_active": true, "kinetic_energy": "H 96%", "motion": "stretches N–H symmetrically"}, {"frequency_cm-1": 3420, "symmetry": "Bg", "relative_intensity": null, "raman_active": true, "kinetic_energy": "H 96%", "motion": "stretches N–H symmetrically"}, {"frequency_cm-1": 3421, "symmetry": "Bu (⊥ b)", "relative_intensity": 62, "raman_active": false, "kinetic_energy": "H 96%", "motion": "stretches N–H symmetrically"}, {"frequency_cm-1": 3423, "symmetry": "Au (∥ b)", "relative_intensity": 31, "raman_active": false, "kinetic_energy": "H 96%", "motion": "stretches N–H symmetrically"}, {"frequency_cm-1": 3423, "symmetry": "Ag", "relative_intensity": null, "raman_active": true, "kinetic_energy": "H 95%", "motion": "stretches N–H symmetrically"}, {"frequency_cm-1": 3436, "symmetry": "Bg", "relative_intensity": null, "raman_active": true, "kinetic_energy": "H 95%", "motion": "stretches N–H symmetrically"}, {"frequency_cm-1": 3441, "symmetry": "Ag", "relative_intensity": null, "raman_active": true, "kinetic_energy": "H 95%", "motion": "stretches N–H symmetrically"}, {"frequency_cm-1": 3447, "symmetry": "Bu (⊥ b)", "relative_intensity": 54, "raman_active": false, "kinetic_energy": "H 95%", "motion": "stretches N–H symmetrically"}, {"frequency_cm-1": 3454, "symmetry": "Au (∥ b)", "relative_intensity": 0, "raman_active": false, "kinetic_energy": "H 95%", "motion": "stretches N–H symmetrically"}, {"frequency_cm-1": 3530, "symmetry": "Ag", "relative_intensity": null, "raman_active": true, "kinetic_energy": "H 91%", "motion": "stretches N–H antisymmetrically"}, {"frequency_cm-1": 3532, "symmetry": "Bu (⊥ b)", "relative_intensity": 13, "raman_active": false, "kinetic_energy": "H 91%", "motion": "stretches N–H antisymmetrically"}, {"frequency_cm-1": 3533, "symmetry": "Bg", "relative_intensity": null, "raman_active": true, "kinetic_energy": "H 91%", "motion": "stretches N–H antisymmetrically"}, {"frequency_cm-1": 3535, "symmetry": "Au (∥ b)", "relative_intensity": 61, "raman_active": false, "kinetic_energy": "H 91%", "motion": "stretches N–H antisymmetrically"}, {"frequency_cm-1": 3555, "symmetry": "Bu (⊥ b)", "relative_intensity": 94, "raman_active": false, "kinetic_energy": "H 91%", "motion": "stretches N–H antisymmetrically"}, {"frequency_cm-1": 3556, "symmetry": "Au (∥ b)", "relative_intensity": 20, "raman_active": false, "kinetic_energy": "H 91%", "motion": "stretches N–H antisymmetrically"}, {"frequency_cm-1": 3557, "symmetry": "Bg", "relative_intensity": null, "raman_active": true, "kinetic_energy": "H 91%", "motion": "stretches N–H antisymmetrically"}, {"frequency_cm-1": 3566, "symmetry": "Ag", "relative_intensity": null, "raman_active": true, "kinetic_energy": "H 91%", "motion": "stretches N–H antisymmetrically"}, {"frequency_cm-1": 3590, "symmetry": "Bg", "relative_intensity": null, "raman_active": true, "kinetic_energy": "H 91%", "motion": "stretches N–H antisymmetrically"}, {"frequency_cm-1": 3590, "symmetry": "Bu (⊥ b)", "relative_intensity": 100, "raman_active": false, "kinetic_energy": "H 91%", "motion": "stretches N–H antisymmetrically"}, {"frequency_cm-1": 3595, "symmetry": "Au (∥ b)", "relative_intensity": 0, "raman_active": false, "kinetic_energy": "H 91%", "motion": "stretches N–H antisymmetrically"}, {"frequency_cm-1": 3597, "symmetry": "Ag", "relative_intensity": null, "raman_active": true, "kinetic_energy": "H 91%", "motion": "stretches N–H antisymmetrically"}]}, "structure": {"cell": {"a": 17.01, "b": 9.178, "c": 7.678, "beta": 112.79}, "sites": [["Li", "8f", 0.0707, 0.1923, 0.1695], ["C", "4e", 0, 0.4586, 0.25], ["C", "8f", 0.2455, 0.3312, 0.2362], ["O", "4e", 0, 0.3219, 0.25], ["O", "8f", 0.0042, 0.1755, 0.9093], ["O", "8f", 0.0771, 0.0121, 0.3059], ["O", "8f", 0.176, 0.2907, 0.243], ["N", "8f", 0.0639, 0.4646, 0.7306], ["N", "8f", 0.1796, 0.209, 0.6285], ["N", "8f", 0.247, 0.4159, 0.0949], ["H", "8f", 0.0522, 0.3593, 0.6865], ["H", "8f", 0.1043, 0.4753, 0.1912], ["H", "8f", 0.1248, 0.1588, 0.617], ["H", "8f", 0.1816, 0.2478, 0.5066], ["H", "8f", 0.1915, 0.433, 0.9839], ["H", "8f", 0.1967, 0.0496, 0.9073], ["S", "4e", 0, 0.9194, 0.25]], "relaxed_in": "r²SCAN+rVV10", "starting_structure": "a calculated one from the Materials Project"}, "ground_state": {"method": "r²SCAN+rVV10", "program": "dft", "energy_above_hull_meV_per_atom": 2, "magnetic_order": "none"}, "notes_on_the_results": {"notes": ["The second strongest line, at 3555 cm⁻¹, is 94% as strong as the strongest, so a small error could make them change places.", "The Born charges, as means over directions and each element's atoms, are 1.14 for Li, 1.86 for C, −1.44 for O, −1.09 for N, 0.45 for H and 3.41 for S. A line's dipole needn't follow from the mean Born charges, since their principal values run from 0.36 to 2.72 for C, from −2.44 to −0.65 for O, from −1.86 to −0.64 for N and from 0.15 to 0.84 for H."]}, "run_times": {"this_property": ["r²SCAN+rVV10 finite-difference Γ-point phonons with their ground state (62 atoms, 24 k-points): 15 min on 16 vCPUs (Intel Xeon).", "r²SCAN DFPT permittivity and Born charges with their ground state (62 atoms, 24 k-points, further k-points of its own for the field's response): 49 s on 16 vCPUs (Intel Xeon).", "Together these used 4.3 vCPU-hours."]}}